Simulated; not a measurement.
{"formula": "La5Pd2Au5", "space_group": "C2/m", "property": "electric field gradients and quadrupole couplings", "method": {"name": "r²SCAN", "program": "our DFT code", "known_error": "These runs use's own PAW data, which differ from the ground state's."}, "notes": ["The gradients are for atoms at rest. Vzz is the tensor's principal value of largest size. A coupling is the size of eQVzz/h, for the isotope's tabulated quadrupole moment Q (Stone, IAEA, INDC(NDS)-0833, 2021). A site's number counts its element's sites in the structure's order.", "Spin–orbit coupling is left out, which can move the gradients at and beside Au. In our tests it moved some heavy elements' by next to nothing, and Bi's in Bi₂Se₃ by over half.", "At La1, La2, La3 and Pd, a coarser mesh of k-points may change the gradient by up to a quarter, or by 0.04 × 10²¹ V/m² where it is small."], "caution": "Some of these results are doubtful; see the notes after them.", "values": {"sites": {"La1": {"Vzz_1e21_V_per_m2": 4.19, "asymmetry": 0.06, "isotope": "139La", "quadrupole_coupling_size_MHz": 20.9, "highest_NQR_line_MHz": 4.47}, "La2": {"Vzz_1e21_V_per_m2": 5.71, "asymmetry": 0.16, "isotope": "139La", "quadrupole_coupling_size_MHz": 28.4, "highest_NQR_line_MHz": 6.08}, "La3": {"Vzz_1e21_V_per_m2": 5.22, "asymmetry": 0.92, "isotope": "139La", "quadrupole_coupling_size_MHz": 26.0, "highest_NQR_line_MHz": 5.06}, "Pd": {"Vzz_1e21_V_per_m2": -13.4, "asymmetry": 0.79, "isotope": "105Pd", "quadrupole_coupling_size_MHz": 214, "highest_NQR_line_MHz": 58.7}, "Au1": {"Vzz_1e21_V_per_m2": -17.2, "asymmetry": 0.08, "Vzz_axis": "at 15° to its shortest bond (to Au)", "isotope": "197Au", "quadrupole_coupling_size_MHz": 227, "highest_NQR_line_MHz": 114}, "Au2": {"Vzz_1e21_V_per_m2": 29.1, "asymmetry": 0.66, "Vzz_axis": "at 89° to its shortest bond (to Pd)", "isotope": "197Au", "quadrupole_coupling_size_MHz": 385, "highest_NQR_line_MHz": 206}, "Au3": {"Vzz_1e21_V_per_m2": -27.1, "asymmetry": 0.05, "Vzz_axis": "towards a neighbouring Pd", "isotope": "197Au", "quadrupole_coupling_size_MHz": 358, "highest_NQR_line_MHz": 179}}}, "structure": {"cell": {"a": 16.981, "b": 4.143, "c": 11.931, "beta": 132.79}, "sites": [["La", "2a", 0, 0, 0], ["La", "4i", 0.0997, 0, 0.4044], ["La", "4i", 0.1959, 0, 0.8128], ["Pd", "4i", 0.372, 0, 0.7481], ["Au", "2d", 0, 0.5, 0.5], ["Au", "4i", 0.2646, 0, 0.3339], ["Au", "4i", 0.4197, 0, 0.1371]], "relaxed_in": "r²SCAN", "starting_structure": "a calculated one from the Alexandria database"}, "ground_state": {"method": "r²SCAN", "program": "our DFT code", "energy_above_hull_meV_per_atom": 21, "magnetic_order": "none"}, "notes_on_the_results": {"notes": ["By Löwdin's projections in our DFT code, Au1's d orbitals hold 9.66 electrons, and dxy + dx²−y² − (dxz + dyz)/2 − dz² is 0.00, with z along the axis of Vzz; Au2's d orbitals hold 9.59 electrons, and dxy + dx²−y² − (dxz + dyz)/2 − dz² is +0.01, with z along the axis of Vzz; Au3's d orbitals hold 9.59 electrons, and dxy + dx²−y² − (dxz + dyz)/2 − dz² is +0.03, with z along the axis of Vzz. These counts move charge from anions to cations, so they compare only between sites with like neighbours, and to about 0.03 electron. A positive imbalance makes Vzz more positive, but uneven p orbitals, which aren't counted, often outweigh it.", "The gradient at Pd is what is left of large parts that cancel. In our repeats of gradients over 0.3 × 10²¹ V/m² that passed our other checks, our DFT code's and VASP's sizes differed by over a quarter at 3 of 36 sites of Pd.", "The gradient at Au1, Au2 and Au3 is less sure than the known error says. Those of linear gold(I) were 11 to 38% too small, and those of square-planar gold(III) up to 1.9 mm/s off, most of all where the measured one is near zero.", "Where the asymmetry is near 1, Vzz's sign and axis say little."]}, "run_times": {"this_property": ["Our DFT code, r²SCAN single point with electric field gradients (12 atoms, 648 k-points): 61 s on 16 vCPUs (Intel Xeon).", "Our DFT code, r²SCAN single point with electric field gradients on a coarser k-mesh as a check (12 atoms, 288 k-points): 32 s on 4 vCPUs (AMD EPYC).", "Our DFT code, r²SCAN single point (12 atoms, 288 k-points): 26 s on 16 vCPUs (AMD EPYC).", "Together these used 25 vCPU-minutes."]}}